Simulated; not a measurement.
{"formula": "CaFe(NO)(CN)5·4H2O", "space_group": "P-1", "property": "Bader charges", "method": {"name": "r²SCAN+rVV10, with Bader's analysis of the density", "program": "our DFT code", "known_error": "In our tests on over 100 crystals, our DFT code's and VASP's mean charges of an element differed by 0.01 e in the median, and by about 0.3 e at most, in perchlorates, where our DFT code's match a calculation with all the electrons."}, "notes": ["Sites are numbered by element in the order of the structure's list, and are given only where an element's atoms differ by 0.05 e or more.", "A Bader charge is not an oxidation state: in a salt it's usually smaller, and in an alloy it also counts how the atoms share the space.", "Our own script averages the atoms' charges, and gives any maximum of the density on a bond between two like atoms of a non-metal or metalloid to those atoms.", "The remaining notes are on the crystal's structure and ground state.", "The gap in r²SCAN+rVV10 is typically 20 to 30% too narrow, by our tests."], "structure": {"cell": {"a": 7.566, "b": 8.879, "c": 9.907, "alpha": 77.96, "beta": 68.12, "gamma": 78.92}, "sites": [["Ca", "2i", 0.0652, 0.2549, 0.2322], ["Fe", "2i", 0.3825, 0.2081, 0.6628], ["C", "2i", 0.1738, 0.3721, 0.6884], ["C", "2i", 0.2199, 0.0602, 0.6803], ["C", "2i", 0.2846, 0.1647, 0.8725], ["C", "2i", 0.4204, 0.9556, 0.3184], ["C", "2i", 0.4711, 0.6575, 0.3077], ["O", "2i", 0.0314, 0.7568, 0.5096], ["O", "2i", 0.1389, 0.6368, 0.9045], ["O", "2i", 0.3034, 0.7878, 0.0308], ["O", "2i", 0.3379, 0.3868, 0.1012], ["O", "2i", 0.4796, 0.7329, 0.6424], ["N", "2i", 0.0526, 0.4758, 0.709], ["N", "2i", 0.121, 0.9683, 0.6958], ["N", "2i", 0.2247, 0.1367, -0.0002], ["N", "2i", 0.301, 0.0527, 0.3013], ["N", "2i", 0.3793, 0.5831, 0.2828], ["N", "2i", 0.4644, 0.2433, 0.4813], ["H", "2i", 0.0175, 0.8495, 0.4412], ["H", "2i", 0.104, 0.6762, 0.4512], ["H", "2i", 0.1806, 0.6973, 0.957], ["H", "2i", 0.1888, 0.5306, 0.93], ["H", "2i", 0.2804, 0.9, 0.0269], ["H", "2i", 0.2882, 0.7442, 0.1322], ["H", "2i", 0.3597, 0.4538, 0.1586], ["H", "2i", 0.4592, 0.3214, 0.0612]], "relaxed_in": "r²SCAN+rVV10", "starting_structure": "a measured one from the Crystallography Open Database"}, "values": {"mean_charges_e": {"Ca": 1.68, "Fe": 1.2, "C": 0.87, "O": -1.06, "N": -1.15, "H": 0.62}, "charges_of_unlike_sites_e": {"O1": -1.23, "O2": -1.25, "O3": -1.22, "O4": -1.27, "O5": -0.32, "N1": -1.45, "N2": -1.46, "N3": -1.44, "N4": -1.45, "N5": -1.45, "N6": 0.32}, "mean_basin_volumes_Å3": {"Ca": 12.1, "Fe": 7.6, "C": 10.4, "O": 18.3, "N": 19.4, "H": 2.3}}, "ground_state": {"method": "r²SCAN+rVV10", "program": "our DFT code", "energy_above_hull_meV_per_atom": 318, "magnetic_order": "none"}, "notes_on_the_results": {"notes": ["The remaining notes are on the crystal's structure and ground state.", "Its volume ends 7% smaller than in the measured structure from which it began. The calculation leaves out thermal and zero-point expansion."]}, "run_times": {"this_property": ["Our DFT code, r²SCAN+rVV10 single point with Bader charges (52 atoms, 80 k-points): 52 s on 16 vCPUs (AMD EPYC)."]}}